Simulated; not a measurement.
{"formula": "Ca2IrPdZn", "space_group": "Imm2", "property": "relaxed structure and formation energy", "method": {"name": "r²SCAN", "program": "our DFT code", "known_error": "On alloys and other crystals with few anions or none in our tests, it missed measured formation enthalpies by 0.05 eV per atom and volumes by 1.5% on average. Its competing phases and elements may have used any of our builds. Put on one zero, their energies agreed within 0.13 meV per atom in nine of ten, but about one magnetic run in fifty ended in another state."}, "notes": ["A learned potential took the relaxation's first steps, and DFT finished it. No distortion of lower symmetry was looked for, except any that an order of spins or orbitals brings, so the crystal may be unstable against one.", "The values with spin–orbit coupling rest on a further run, with no atom moved. All the others leave it out. In our tests on six compounds, our DFT code and VASP differed by 0.01 eV per atom on average in the coupling's effect on the formation energy.", "The hull is built from a list of measured and predicted phases of these elements, in the same method. Most of those were relaxed by a learned potential and then loosely by DFT, which in a few left the potential's cell as it was.", "In our tests the cohesive energies of 22 transition metals missed by 0.4 eV per atom on average, and a compound carries its elements' errors in proportion.", "The states at the Fermi level are averaged over about 0.1 eV.", "Our list of phases has no other structure of this formula, so none was compared."], "structure": {"cell": {"a": 4.155, "b": 8.676, "c": 5.708}, "sites": [["Ca", "4d", 0, 0.299, 0], ["Ir", "2a", 0, 0, 0.2634], ["Pd", "2a", 0, 0, 0.7376], ["Zn", "2b", 0, 0.5, 0.5174]], "relaxed_in": "r²SCAN", "before_relaxation": {"source": "a calculated one from the Open Quantum Materials Database", "space_group": "Imm2", "cell": {"a": 4.229, "b": 8.721, "c": 5.703}, "sites": [["Ca", "4d", 0, 0.2994, 0], ["Ir", "2a", 0, 0, 0.263], ["Pd", "2a", 0, 0, 0.7367], ["Zn", "2b", 0, 0.5, 0.5163]]}}, "values": {"formation_energy_eV_per_atom": -0.591, "energy_above_hull_meV_per_atom": 19, "cohesive_energy_eV_per_atom": 3.96, "band_gap_eV": 0.0, "states_at_fermi_level_per_eV_per_atom": 0.35, "unenhanced_sommerfeld_coefficient_mJ_per_K2_per_mol_of_atoms": 0.82, "density_g_per_cm3": 7.17, "volume_Å3_per_atom": 20.58, "magnetic_order": "none", "formation_energy_with_spin_orbit_eV_per_atom": -0.578, "band_gap_with_spin_orbit_eV": 0.0, "states_at_fermi_level_with_spin_orbit_per_eV_per_atom": 0.35, "dimensions_of_bonding": 3, "is_polar": true, "nearest_neighbours_Å": {"Ir–Zn": 2.51, "Pd–Zn": 2.62, "Ca–Pd": 3.0}, "neighbours": {"Ca": "3 Pd (1 at 3.00 and 2 at 3.03 Å), 3 Ir (1 at 3.00 and 2 at 3.03 Å), 4 Zn (1 at 3.26, 2 at 3.32 and 1 at 3.43 Å) and 5 Ca (1 at 3.49 and 4 at 3.63 Å)", "Ir": "2 Zn at 2.51 Å, 2 Pd at 2.71 and 3.00 Å and 6 Ca (2 at 3.00 and 4 at 3.03 Å)", "Pd": "2 Zn at 2.62 Å, 2 Ir at 2.71 and 3.00 Å and 6 Ca (2 at 3.00 and 4 at 3.03 Å)", "Zn": "2 Ir at 2.51 Å, 2 Pd at 2.62 Å and 8 Ca (2 at 3.26, 4 at 3.32 and 2 at 3.43 Å) [distorted icosahedron]"}, "lowest_mixture_of_other_formulas": [{"formula": "Ca2Pd2Zn", "space_group": "Immm", "share_of_atoms": 0.417, "formation_energy_eV_per_atom": -0.701, "structure_is_by_analogy": true}, {"formula": "Ca2Ir3Zn", "space_group": "Pmna", "share_of_atoms": 0.25, "formation_energy_eV_per_atom": -0.571, "structure_is_from": "our own calculations"}, {"formula": "Ca4Ir3Zn3", "space_group": "Cm", "share_of_atoms": 0.25, "formation_energy_eV_per_atom": -0.494, "structure_is_from": "our own calculations"}, {"formula": "Ca3Pd2", "space_group": "R-3", "share_of_atoms": 0.083, "formation_energy_eV_per_atom": -0.621, "structure_is_from": "the Materials Project"}], "energy_above_that_mixture_meV_per_atom": 19}, "notes_on_the_results": {"notes": ["The formation energy is relative to fcc Ca, fcc Ir, fcc Pd (ferromagnetic in r²SCAN, unlike the real metal; the moments lower that metal by about 10 meV per Pd atom) and hcp Zn.", "No lower state came from starting with parallel or opposed spins."]}, "run_times": {"relaxation_and_ground_state": ["The learned potential PET-MAD, first guess at the structure, which DFT may not use (5 atoms): 5 s on 4 vCPUs (AMD EPYC).", "Our DFT code, r²SCAN single point, 8 runs: from 12 s (5 atoms, 360 k-points, light settings) to 42 s (10 atoms, 144 k-points, spin-polarised, light settings) on 4 vCPUs (Intel Xeon), summing to 3.1 min.", "Our DFT code, r²SCAN single point, 3 runs (10 atoms, spin-polarised, light settings): from 15 s to 17 s (both of those: 180 k-points) on 16 vCPUs (Intel Xeon), summing to 47 s.", "Our DFT code, r²SCAN relaxation, 2 runs (5 atoms): 10 s (864 k-points, 4 steps) and 18 s (576 k-points, 5 steps) on 16 vCPUs.", "Our DFT code, r²SCAN single point with band energies (5 atoms, 576 k-points, bands at 331 k-points): 28 s on 4 vCPUs (Intel Xeon).", "Our DFT code, r²SCAN single point with density of states (5 atoms, 256 k-points, 2,048-point k-mesh for the density of states): 19 s on 4 vCPUs (Intel Xeon).", "Our DFT code, r²SCAN+SOC single point with density of states (5 atoms, 256 k-points, 2,048-point k-mesh for the density of states): 58 s on 16 vCPUs (Intel Xeon).", "Together these used 51 vCPU-minutes."]}}